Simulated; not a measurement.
{"formula": "Zn2Sn3O8", "space_group": "C2/m", "property": "Seebeck coefficient against doping and temperature", "of": {"carriers": "electrons"}, "method": {"name": "Boltzmann equation at a constant relaxation time, on HSE06's bands with spin–orbit coupling, as our own script fitted them to its levels and r²SCAN's", "program": "The DFT code and BoltzTraP2 26.3.1", "known_error": "In our only tests with gaps over 1 eV in r²SCAN, on three oxides and TiCoSb, whose gaps reach 2.2 eV, it fell short of all 14 measured coefficients, typically by a third."}, "notes": ["BoltzTraP2 interpolated the bands from 378 k-points that symmetry leaves distinct, and misses further points near the edges by about 1 meV.", "Each mass is that of one parabolic band with as many electrons and the same conductivity or Seebeck coefficient.", "The values without an axis are for grains of all orientations side by side. In so low a symmetry the axes are the conductivity's principal ones, which are found anew at each doping and temperature.", "While one sign of carrier conducts, the coefficient depends on how the relaxation time changes with energy, and not on its length. The second set of values has scattering in proportion to the density of states, which in doped crystals missed measurements by more, nearly always falling short, and sometimes had the wrong sign.", "The highest power factor is sought among the dopings of 10¹⁷ to 10²¹ per cm³ that give the coefficient the carriers' own sign, and leave the Fermi level within 0.5 eV of the gap.", "Doping only moves the Fermi level in the static crystal's bands, which is crude at 10²¹ per cm³. Phonon drag and polarons are left out, and whether the crystal can be so doped or so heated isn't calculated.", "The remaining notes are on the crystal's structure and ground state.", "The gap of an oxide of Zn, Cd, In or tetravalent Sn in r²SCAN is often half the real one."], "caution": "Some of these results are doubtful; see the notes after them.", "values": {"net_doping_per_cm3": [1e+18, 1e+19, 1e+20, 1e+21], "seebeck_coefficient_microvolt_per_K": {"300 K": [-322, -142, -38, null], "600 K": [-411, -220, -74, null], "900 K": [-465, -271, -106, null]}, "seebeck_coefficient_with_scattering_by_density_of_states_microvolt_per_K": {"300 K": [-276, -105, -22, null], "600 K": [-362, -175, -45, null], "900 K": [-414, -222, -68, null]}, "seebeck_coefficient_by_axis_microvolt_per_K": {"best conducting": {"300 K": [-322, -142, -38, null], "600 K": [-412, -220, -75, null], "900 K": [-466, -272, -107, null]}, "second": {"300 K": [-322, -142, -38, null], "600 K": [-412, -221, -75, null], "900 K": [-466, -272, -107, null]}, "third": {"300 K": [-321, -141, -37, null], "600 K": [-410, -219, -73, null], "900 K": [-464, -269, -105, null]}}, "conductivity_over_relaxation_time_1e18_per_ohm_m_s": {"300 K": [0.11, 1.0, 9.5, null], "600 K": [0.1, 1.0, 9.4, null], "900 K": [0.099, 0.98, 9.2, null]}, "conductivity_over_relaxation_time_by_axis_1e18_per_ohm_m_s": {"best conducting": {"300 K": [0.11, 1.1, 10, null], "600 K": [0.11, 1.1, 9.9, null], "900 K": [0.1, 1.0, 9.7, null]}, "second": {"300 K": [0.11, 1.1, 9.9, null], "600 K": [0.11, 1.1, 9.8, null], "900 K": [0.1, 1.0, 9.7, null]}, "third": {"300 K": [0.097, 0.95, 8.4, null], "600 K": [0.093, 0.92, 8.3, null], "900 K": [0.089, 0.89, 8.2, null]}}, "fermi_level_above_the_conduction_band_bottom_eV": {"300 K": [-0.03, 0.05, 0.28, null], "600 K": [-0.12, 0.02, 0.27, null], "900 K": [-0.23, -0.03, 0.26, null]}, "conductivity_mass_in_electron_masses": {"300 K": [0.27, 0.27, 0.3, null], "600 K": [0.27, 0.28, 0.3, null], "900 K": [0.28, 0.29, 0.31, null]}, "seebeck_mass_in_electron_masses": {"300 K": [0.26, 0.26, 0.27, null], "600 K": [0.26, 0.26, 0.28, null], "900 K": [0.27, 0.27, 0.28, null]}, "highest_power_factor_over_relaxation_time_1e10_W_per_m_K2_s": {"300 K": 2.1, "600 K": 5.9, "900 K": 11}, "doping_at_that_power_factor_per_cm3": {"300 K": 1e+19, "600 K": 3e+19, "900 K": 6e+19}, "seebeck_coefficient_at_that_power_factor_microvolt_per_K": {"300 K": -136, "600 K": -132, "900 K": -134}, "gap_of_these_bands_eV": 3.13}, "structure": {"cell": {"a": 10.149, "b": 6.315, "c": 5.4, "beta": 111.95}, "sites": [["Zn", "4i", 0.3298, 0, 0.8698], ["Sn", "2a", 0, 0, 0], ["Sn", "4h", 0, 0.262, 0.5], ["O", "4i", 0.115, 0, 0.7416], ["O", "4i", 0.3823, 0, 0.2626], ["O", "8j", 0.1106, 0.2366, 0.2538]], "relaxed_in": "r²SCAN", "starting_structure": "a calculated one from the Alexandria database"}, "ground_state": {"method": "r²SCAN", "program": "dft", "energy_above_hull_meV_per_atom": 84, "magnetic_order": "none"}, "notes_on_the_results": {"notes": ["The bands are r²SCAN's, corrected by a fit to HSE06's own levels at 40 k-points. Near the edges the fit misses a point that is left out of it by about 7 meV, on average.", "The bands have a gap of 3.13 eV, against a gap of 1.98 eV in r²SCAN with spin–orbit coupling.", "Within 0.3 eV of their bottom, the conduction bands have minima at Γ (one valley).", "A null Seebeck coefficient at one doping is where the Fermi level would lie over 0.5 eV beyond the gap, which wasn't calculated."]}, "run_times": {"this_property": ["r²SCAN+SOC single point with band energies, 6 runs (13 atoms, 60 k-points): from 10 s (bands at 10 k-points) to 33 s (bands at 113 k-points) on 16 vCPUs (AMD EPYC), summing to 2.1 min.", "Gaussian-process model of a hybrid's correction to the bands, 3 runs: 2 to 3 s each on 4 vCPUs (AMD EPYC), summing to 7 s.", "HSE06+SOC single point with band energies, 2 runs (13 atoms, 3×3×3 k-mesh, light settings): 52 s (bands at 12 k-points) and 69 s (bands at 18 k-points) on 16 vCPUs (AMD EPYC).", "BoltzTraP2, band interpolation and Boltzmann transport (13 atoms, 10 bands, 378 irreducible k-points): 8 s on 4 vCPUs (AMD EPYC).", "BoltzTraP2, band interpolation and search for valleys (13 atoms, 10 bands, 378 irreducible k-points): 4 s on 4 vCPUs (AMD EPYC).", "Together these used 67 vCPU-minutes."]}}